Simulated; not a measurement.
{"formula": "Zn2SnO4", "space_group": "Cmmm", "property": "lattice thermal conductivity", "of": {"temperature_K": 300}, "method": {"name": "the phonons' Boltzmann equation with three-phonon, four-phonon and isotope scattering, and wave-like tunnelling between branches, on forces from r²SCAN", "program": "The DFT code, phono3py 4.13 and FourPhonon 1.3, with our own scripts for the force constants", "known_error": "In our test of r²SCAN near 300 K on 44 crystals that are bonded in three dimensions, it lay typically 13% above single crystals' measured values and 50% above polycrystals', and one in ten was off by a factor of 2."}, "notes": ["The crystal is taken as perfectly ordered, and any mixing of its elements on one kind of site, as in a solid solution, would usually lower the conductivity, and greatly if their masses differ widely.", "The conductivity is a mean over directions, for the perfect lattice as it is at 0 K, whether or not that survives to this temperature.", "The force constants were fitted to the forces in 148 randomly displaced supercells, with Born charges found by perturbation theory with r²SCAN.", "The strongest bonds set the cubic forces' share, which says little of a loosely held atom.", "The carriers' medians are weighted by the heat that each mode carries, and that of the free path needn't be the product of the other two. These medians follow whichever modes still carry the heat, so more scattering can raise them.", "Branches are counted from the lowest at each wavevector.", "The phonons' mesh has 1,530 wavevectors, and a listed mode's share of the heat is that of all its equivalent wavevectors together. The modes nearest Γ also stand for the longer waves that the mesh misses, so their shares, and those of the lowest frequencies, depend on the mesh.", "Tunnelling between branches is in the conductivity, and is left out of the shares of the heat and of the medians.", "The grains' walls are taken to scatter every phonon. The values by axis within one grain have the bulk crystal's tunnelling.", "An element's sites are numbered in the order in which the structure lists them.", "Wavevectors q are in the reciprocal axes of the conventional cell.", "The values leave out spin–orbit coupling.", "The remaining notes are on the crystal's structure and ground state.", "The gap of an oxide of Zn, Cd, In or tetravalent Sn in r²SCAN is often half the real one."], "caution": "The crystal's structure or ground state is in some doubt; see the notes after the results.", "values": {"conductivity_W_per_m_K": 13, "conductivity_by_axis_W_per_m_K": {"a": 12, "b": 9.5, "c": 18}, "isotopically_pure_conductivity_W_per_m_K": 13, "conductivity_in_100_nm_grains_W_per_m_K": 8.1, "conductivity_by_axis_within_one_100_nm_grain_W_per_m_K": {"a": 8.0, "b": 5.5, "c": 11}, "frequency_below_which_heat_is_carried_in_100_nm_grains_cm-1": {"50%": 97, "90%": 253}, "percent_of_heat_by_the_lowest_three_branches_in_100_nm_grains": 57, "lattice_thermal_diffusivity_mm2_per_s": 4.7, "isochoric_heat_capacity_MJ_per_m3_K": 2.77, "heat_carriers": {"median_free_path_nm": 54, "median_speed_km_per_s": 3.2, "median_lifetime_ps": 16, "percent_of_heat_capacity_that_carries_half_the_heat": 1.3}, "frequency_below_which_heat_is_carried_cm-1": {"50%": 69, "90%": 203}, "percent_of_heat_by_frequency_cm-1": {"0 to 50": 32, "50 to 100": 36, "100 to 150": 15, "150 to 200": 7, "200 to 250": 4, "250 to 300": 2, "over 300": 4}, "percent_of_heat_by_branch": {"1": 23, "2": 33, "3": 16, "4": 5, "5": 5, "6": 5, "7 to 21": 14}, "modes_that_carry_the_most_heat": [{"branch": 2, "at": "q = (0, 0, 1/17)", "equivalent_wavevectors": 2, "frequency_cm-1": 22, "speed_km_per_s": 3.8, "lifetime_ps": 270, "percent_of_heat": 3.2}, {"branch": 2, "at": "q = (0, 1/5, 0)", "equivalent_wavevectors": 2, "frequency_cm-1": 26, "speed_km_per_s": 3.3, "lifetime_ps": 170, "percent_of_heat": 2.1}, {"branch": 2, "at": "q = (0, 1/5, 1/17)", "equivalent_wavevectors": 4, "frequency_cm-1": 31, "speed_km_per_s": 3.2, "lifetime_ps": 120, "percent_of_heat": 2.1}, {"branch": 3, "at": "q = (0, 0, 1/17)", "equivalent_wavevectors": 2, "frequency_cm-1": 45, "speed_km_per_s": 7.2, "lifetime_ps": 46, "percent_of_heat": 2.0}, {"branch": 2, "at": "q = (1/9, 1/5, 1/17)", "equivalent_wavevectors": 8, "frequency_cm-1": 42, "speed_km_per_s": 3.8, "lifetime_ps": 40, "percent_of_heat": 1.7}, {"branch": 1, "at": "q = (1/9, 0, 1/17)", "equivalent_wavevectors": 4, "frequency_cm-1": 28, "speed_km_per_s": 3.2, "lifetime_ps": 93, "percent_of_heat": 1.5}, {"branch": 1, "at": "q = (1/9, 1/5, 1/17)", "equivalent_wavevectors": 8, "frequency_cm-1": 32, "speed_km_per_s": 2.8, "lifetime_ps": 65, "percent_of_heat": 1.5}, {"branch": 2, "at": "q = (1/9, 0, 1/17)", "equivalent_wavevectors": 4, "frequency_cm-1": 36, "speed_km_per_s": 4.0, "lifetime_ps": 58, "percent_of_heat": 1.5}], "heat_capacity_weighted_anharmonic_linewidth_percent_of_frequency": 2.4, "cubic_forces_at_classical_thermal_displacements_percent_of_harmonic": 17, "four_phonon_percent_of_heat_carrying_phonons_scattering": 14, "tunnelling_percent_of_conductivity": 3}, "structure": {"cell": {"a": 5.701, "b": 8.912, "c": 3.222}, "sites": [["Zn", "4i", 0, 0.163, 0], ["Sn", "2c", 0.5, 0, 0.5], ["O", "4g", 0.2533, 0, 0], ["O", "4j", 0, 0.2759, 0.5]], "relaxed_in": "r²SCAN", "starting_structure": "a guess, made by putting other elements into another crystal's structure, and relaxing or resizing it with learned potentials"}, "ground_state": {"method": "r²SCAN", "program": "dft", "energy_above_hull_meV_per_atom": 51, "magnetic_order": "none"}, "notes_on_the_results": {"notes": ["The conductivity would be 21% higher without four-phonon scattering, and 1% lower in the relaxation-time approximation.", "Our own correction for the longest sound waves, which phono3py's mesh samples poorly, gives 11% of the conductivity.", "Tunnelling isn't calculated again for the mean values without four-phonon scattering, with one isotope of each element and in grains, but is held at 0.36 W/(m K).", "By the fitted force constants, the lowest optical mode at Γ is 75 cm⁻¹, moving the atoms mostly along c, with 84% of its kinetic energy on Zn and 16% on O (16% on O2); and the lowest mode of the waves that double the cell, at q = (1/2, 1/2, 0), is 55 cm⁻¹, moving the atoms mostly along c, with 49% of its kinetic energy on Zn, 33% on Sn and 18% on O (11% on O2).", "A separate calculation of its harmonic spectrum, by frozen waves, found no imaginary mode at its own wavevectors.", "The remaining notes are on the crystal's structure and ground state.", "Another structure of this formula, one from the Materials Project in space group Imma, lies 32 meV per atom below the crystal."]}, "run_times": {"this_property": ["Drawing of randomly displaced supercells: 1 s on 4 vCPUs (AMD EPYC).", "r²SCAN single point, 148 runs: from 9 s (21 atoms, 20 k-points) to 29 s (35 atoms, 18 k-points) on 4 vCPUs (AMD EPYC), summing to 44 min.", "r²SCAN single point, 4 runs: from 9 s (21 atoms, 4×4×4 k-mesh) to 15 s (35 atoms, 36 k-points) on 16 vCPUs (AMD EPYC), summing to 48 s.", "r²SCAN DFPT permittivity and Born charges with their ground state (7 atoms, 288 k-points, further k-points of its own for the field's response): 30 s on 16 vCPUs (AMD EPYC).", "phono3py and FourPhonon, phonon Boltzmann transport with three-phonon scattering and randomly sampled four-phonon processes, after a fit of force constants to given forces (7 atoms, 1,530 three-phonon q-points): 4.0 min on 16 vCPUs (Intel Xeon).", "Together these used 4.3 vCPU-hours."]}}